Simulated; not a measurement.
{"formula": "LaMg4Al2", "space_group": "Cmmm", "property": "plasma frequency and Fermi velocity", "method": {"name": "r²SCAN", "program": "The DFT code and BoltzTraP2 26.3.1", "known_error": "In our tests on 28 metals, its plasma frequencies missed the measured ones by 13% in the median and were mostly too high, most of all in the magnets Fe and FeSn, at 1.7 and 2.6 times the measured."}, "notes": ["BoltzTraP2 interpolated the bands from 572 irreducible k-points. The sums over the Fermi surface are at 300 K, without spin–orbit coupling. The plasma frequency is Drude's, unscreened. All electrons are taken to have one mean free path λ, which isn't calculated. Correlations that make electrons heavier are left out."], "values": {"plasma_frequency_eV": 4.65, "rms_fermi_velocity_1e5_m_per_s": 6.86, "resistivity_times_mean_free_path_1e-16_ohm_m2": 16.4, "lowest_plasma_frequency_eV": 4.55, "highest_plasma_frequency_eV": 4.79, "resistivity_times_mean_free_path_along_best_axis_1e-16_ohm_m2": 15.6, "resistivity_times_mean_free_path_along_worst_axis_1e-16_ohm_m2": 16.9}, "structure": {"cell": {"a": 4.498, "b": 16.435, "c": 4.499}, "sites": [["La", "2a", 0, 0, 0], ["Mg", "4i", 0, 0.3185, 0], ["Mg", "4j", 0, 0.1809, 0.5], ["Al", "4j", 0, 0.4229, 0.5]], "relaxed_in": "r²SCAN", "starting_structure": "a calculated one from the Alexandria database"}, "ground_state": {"method": "r²SCAN", "program": "dft", "energy_above_hull_meV_per_atom": 24, "magnetic_order": "none"}, "notes_on_the_results": {"notes": ["The plasma frequency is 4.79 eV along b, 4.60 along a and 4.55 along c, with a root mean square of 4.65. On their own k-mesh, these sums have 0.42 states per eV and atom at the Fermi level.", "The resistivity times λ is 15.6 × 10⁻¹⁶ Ω m² along b, 16.8 along a and 16.9 along c, with a harmonic mean of 16.4."]}, "run_times": {"this_property": ["r²SCAN single point with band energies (7 atoms, 280 k-points, bands at 112 k-points): 11 s on 4 vCPUs (AMD EPYC).", "r²SCAN single point with band energies, 4 runs (7 atoms, 280 k-points): from 7 s (bands at 216 k-points) to 9 s (bands at 320 k-points) on 16 vCPUs (AMD EPYC), summing to 34 s.", "BoltzTraP2, band interpolation and Boltzmann transport, 3 runs (7 atoms, 6 bands): from 6 s (216 irreducible k-points) to 9 s (572 irreducible k-points) on 4 vCPUs (AMD EPYC), summing to 22 s.", "Together these used 11 vCPU-minutes."]}}